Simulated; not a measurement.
{"formula": "LaGa2Al", "space_group": "C2/m", "property": "electric field gradients and quadrupole couplings", "method": {"name": "r²SCAN", "program": "dft", "known_error": "In our tests on 74 crystals, 83 quadrupole couplings of various elements lay typically 10% from the measured ones, and within 25% four times in five, though small ones can be far off."}, "notes": ["The gradients are for atoms at rest. Vzz is the tensor's principal value of largest size. A coupling is the size of eQVzz/h, for the isotope's tabulated quadrupole moment Q (Stone, IAEA, INDC(NDS)-0833, 2021). A site's number counts its element's sites in the structure's order."], "caution": "Some of these results are doubtful; see the notes after them.", "values": {"sites": {"La": {"Vzz_1e21_V_per_m2": 1.88, "asymmetry": 0.96, "isotope": "139La", "quadrupole_coupling_size_MHz": 9.37, "highest_NQR_line_MHz": 1.81}, "Ga1": {"Vzz_1e21_V_per_m2": -2.21, "asymmetry": 0.24, "isotope": "69Ga", "quadrupole_coupling_size_MHz": 9.15, "highest_NQR_line_MHz": 4.62}, "Ga2": {"Vzz_1e21_V_per_m2": -2.73, "asymmetry": 0.61, "isotope": "69Ga", "quadrupole_coupling_size_MHz": 11.3, "highest_NQR_line_MHz": 5.99}, "Al": {"Vzz_1e21_V_per_m2": -0.86, "asymmetry": 0.04, "Vzz_axis": "at 24° to its shortest bond (to Ga)", "isotope": "27Al", "quadrupole_coupling_size_MHz": 3.05, "highest_NQR_line_MHz": 0.915}}}, "structure": {"cell": {"a": 11.707, "b": 4.265, "c": 7.286, "beta": 107}, "sites": [["La", "4i", 0.109, 0, 0.2947], ["Ga", "4i", 0.3955, 0, 0.3916], ["Ga", "4i", 0.4032, 0, 0.0409], ["Al", "4i", 0.1859, 0, 0.8201]], "relaxed_in": "r²SCAN", "starting_structure": "a guess, made by putting other elements into another crystal's structure, and relaxing or resizing it with learned potentials"}, "ground_state": {"method": "r²SCAN", "program": "dft", "energy_above_hull_meV_per_atom": 0, "magnetic_order": "none"}, "notes_on_the_results": {"notes": ["By Löwdin's projections, Al's p orbital along the axis of Vzz holds 0.71 electrons, and the two across it 0.66 each on average. These counts move charge from anions to cations, so they compare only between sites with like neighbours, and to about 0.03 electron. In our tests an imbalance of under 0.2 electron followed the gradient poorly.", "At La, Ga1 and Ga2, a coarser mesh of k-points may change the gradient by up to a quarter, or by 0.04 × 10²¹ V/m² where it is small.", "Where the asymmetry is near 1, Vzz's sign and axis say little."]}, "run_times": {"this_property": ["r²SCAN single point with electric field gradients, 2 runs (8 atoms): 20 s (1,280 k-points) and 22 s (2,304 k-points) on 16 vCPUs (AMD EPYC).", "r²SCAN single point (8 atoms, 576 k-points): 13 s on 16 vCPUs (AMD EPYC).", "Together these used 15 vCPU-minutes."]}}